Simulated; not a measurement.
{"formula": "Rh6In5Al", "space_group": "Cmmm", "property": "orbital make-up of the electronic states", "method": {"name": "r²SCAN, with Löwdin's projections of the states", "program": "our DFT code", "known_error": "In our tests on 61 crystals, our DFT code and VASP agreed within 0.05 eV on a centre and 1 point on a share nine times in ten, but another choice of orbitals often changes a share by 10 to 60% of itself, and typically moves a centre by 0.1 eV, or by 0.3 for an early metal's d and 0.7 for a metal's p."}, "notes": ["Our DFT code projects the states on free atoms' orbitals, made orthogonal by Löwdin's method, and our own script averages over energy, so counts and shares are approximate.", "A shell's centre is the mean energy of the middle 80% of its filled states, over all its element's atoms, and its marks are the means around their 10% and 90% points. Its count includes its share of the bonds, so a formally empty shell has one too.", "Energies are from the Fermi level, and states are counted down to −12 eV, or −17 for In 5s, In 5p and Al 3p. A shell may have gaps between its marks, so its centre is a mean and needn't be a level. Weight in a distant band can pull a mark far out, and the centre too.", "Densities of states are of both spins, and are converged to about 5%, except beside narrow peaks and in dips. Those at the Fermi level are averaged over about 0.1 eV, so beside a steep edge they take in its tail.", "The rest of the states lies in shells that aren't named, such as most elements' outer s, or in no orbital, as between the atoms. Most metals' empty p shells aren't projected on, so their neighbours' counts and shares take in part of that weight.", "These states are calculated without spin–orbit coupling, which would split In 5p."], "values": {"filled_shells": {"Rh 4d": {"electrons_per_atom": 8.5, "centre_eV": -2.76, "lower_mark_eV": -4.8, "upper_mark_eV": -1.4}, "In 5s": {"electrons_per_atom": 0.9, "centre_eV": -7.25, "lower_mark_eV": -9.5, "upper_mark_eV": -4.7}, "In 5p": {"electrons_per_atom": 2.0, "centre_eV": -4.42, "lower_mark_eV": -8.0, "upper_mark_eV": -1.6}, "Al 3p": {"electrons_per_atom": 2.0, "centre_eV": -4.3, "lower_mark_eV": -7.9, "upper_mark_eV": -1.6}}, "states_at_the_fermi_level_per_eV_per_atom": 0.54, "mean_states_per_eV_per_atom_in_ranges_from_the_fermi_level": {"−1.5 to 0 eV": 0.35, "−0.3 to 0 eV": 0.29, "0 to 0.3 eV": 0.71, "0 to 1.5 eV": 0.44}, "shares_at_the_fermi_level_percent": {"Rh 4d": 70, "In 5p": 19, "Al 3p": 3, "In 5s": 1, "the rest": 6}, "states_at_the_fermi_level_per_eV_per_atom_of_its_element": {"Rh 4d": 0.76, "In 5s": 0.018, "In 5p": 0.25, "Al 3p": 0.22}}, "structure": {"cell": {"a": 4.494, "b": 13.497, "c": 6.312}, "sites": [["Rh", "4k", 0, 0, 0.2604], ["Rh", "8n", 0, 0.339, 0.2557], ["In", "2b", 0.5, 0, 0], ["In", "4i", 0, 0.1675, 0], ["In", "4j", 0, 0.1671, 0.5], ["Al", "2c", 0.5, 0, 0.5]], "relaxed_in": "r²SCAN", "starting_structure": "a calculated one from the Alexandria database"}, "ground_state": {"method": "r²SCAN", "program": "our DFT code", "energy_above_hull_meV_per_atom": 35, "magnetic_order": "none"}, "notes_on_the_results": {"notes": ["Within 1.5 eV of the Fermi level the density of states, per eV and atom and averaged over about 0.1 eV, is highest (1.24) at the lower end of that range. Within 1.5 eV of the Fermi level it is lowest (0.18) at −0.40 eV."]}, "run_times": {"this_property": ["Our DFT code, r²SCAN single point with density of states (12 atoms, 384 k-points, 2,816-point k-mesh for the density of states): 50 s on 16 vCPUs (AMD EPYC)."]}}